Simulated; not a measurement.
{"formula": "W5Mo3", "space_group": "P4/mmm", "property": "optical response and colour of a metal", "method": {"name": "r²SCAN", "program": "dft", "known_error": "In our tests on 21 metals, its reflectance near 633 nm missed the measured one by 4 percentage points in the median, but by 19 to 28 in copper, TiN and AuAl₂, and in an earlier test by 38 in VN."}, "notes": ["The spectrum is that of independent particles, without local fields or spin–orbit coupling. The free electrons' damping isn't calculated, but taken as 0.1 eV. The transitions between bands are smeared by 0.1 eV, and their lifetimes, which would smooth peaks and dips, are left out.", "A reflectance is a flat surface's at normal incidence, and the colour is that of its mirror reflection in daylight. They and ε are means over polarisations. The film is free-standing and has that mean ε, and the sunlight is AM1.5G. The sphere is far smaller than the wavelength, and a value for a range is a mean over photon energy.", "The lowest plasmon is taken as the first energy at which ε₁ rises through zero with an ε₂ under 2, or under 5 if that zero is sharp. The strongest peak of energy loss can lie far higher. Over 8 eV ε₁ often grazes zero, so the plasmon can be many eV wide, and another zero could have counted. Its energy hasn't been tested against measurement."], "values": {"unscreened_plasma_energy_of_free_electrons_eV": 7.37, "least_unscreened_plasma_energy_over_polarisations_eV": 7.2, "polarisation_of_plasmon_and_onset": "none, as they are those of the mean ε", "lowest_plasmon_eV": 10.48, "interband_onset_eV": null, "reflectance_percent": {"450 nm": 54, "550 nm": 57, "633 nm": 56, "650 nm": 56}, "permittivity_at_633_nm": {"ε1": 5.5, "ε2": 28}, "interband_ε2": {"0.5 eV": 23, "0.75 eV": 24, "1 eV": 21, "1.25 eV": 18, "1.5 eV": 19, "2 eV": 28, "3 eV": 25, "5 eV": 26}, "colour_CIELAB": {"L*": 80, "a*": 0, "b*": 2, "C*": 2}, "sunlight_absorbed_by_an_opaque_piece_percent": 37, "daylight_through_a_10_nm_film_percent": 16, "width_of_hyperbolic_range_eV": 0.0, "absorption_of_a_small_sphere_in_water_um2_per_um3": {"400 to 700 nm": 9.6, "700 to 1350 nm": 5.3}, "mean_interband_ε2_from_800_to_2500_nm": 20}, "structure": {"cell": {"a": 3.161, "c": 12.655}, "sites": [["W", "1a", 0, 0, 0], ["W", "2g", 0, 0, 0.2499], ["W", "2h", 0.5, 0.5, 0.3751], ["Mo", "1b", 0, 0, 0.5], ["Mo", "2h", 0.5, 0.5, 0.1247]], "relaxed_in": "r²SCAN", "starting_structure": "a calculated one from the Alexandria database"}, "ground_state": {"method": "r²SCAN", "program": "dft", "energy_above_hull_meV_per_atom": 4, "magnetic_order": "none"}, "notes_on_the_results": {"notes": ["The free electrons' plasma energy is 7.37 eV (7.5 across c and 7.2 along c). The mean ε₁ first rises through zero at 1.49 eV, but with an ε₂ of 21 that is too damped to count as a plasmon. The lowest zero that is sharp, or has little loss, is the plasmon at 10.48 eV.", "Up to 8 eV, the mean ε₂ of the transitions between bands has local peaks of 28 at 2.0 eV and 26 at 5.1 eV. It is already over 1 at 0.3 eV, the lowest energy that is looked at, so no onset is given. A clear window, in which it stays under 1 just above the plasmon, is looked for only where the plasmon lies under 5 eV.", "Between 0.5 and 5 eV, a small sphere of it in water absorbs with its most prominent peak at 1.44 eV, where its cross-section for each volume is 7.6 μm² per μm³ and ε is −2.1 + 20i for the polarisation that absorbs most. By 5 eV that cross-section has risen further, to 20. The sphere's plasmon needs ε₁ near −3.5 and a small ε₂.", "From 3.17 eV to 3.52 eV, ε₁ is negative for one polarisation and positive for another, and that is the widest of several such stretches. But to count as hyperbolic it has to be larger in size than ε₂ in both, and no such range is 0.05 eV wide. Within that stretch it comes nearest at 3.28 eV, where ε is −0.36 + 22i across c and 0.37 + 22i along c."]}, "run_times": {"this_property": ["r²SCAN single point with independent-particle optics (8 atoms, 484 k-points, 79 empty bands): 19 min on 4 vCPUs (AMD EPYC)."]}}